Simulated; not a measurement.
{"series": "Selective deposition: a molecule's loss from a layer of pyrrole on each surface, by H₂ [hydrogen]", "what_changes": "the surface", "about": "These values are gathered from the members' own records, and the series may have further members that aren't given here. A pair of members is compared in the methods that have both. The methods disagree on it if two put it in opposite orders, each by more than any stated margin, and it's otherwise too close to tell if one is within that margin. Signs are counted likewise. A percentage is null where the mean size is within the margin. Agreement between methods doesn't show that they're right.", "quantities": [{"quantity": "the energy of the fastest reaction's top, from the reactants, in eV", "methods_and_checks": ["Each member is the first loss from one small, full layer, of a molecule from its better-held half (or of the nearest pairs, for a disulfide). A molecule's going back as it came is left out of the losses by heat. Which sorts were searched depends on what lies near those molecules, such as a proton of the face's, so a difference between members may be their packings' doing. A lower path, or another reaction altogether, may exist. Plane-wave PAW DFT on slabs in the DFT code. Learned potentials proposed the structures, r²SCAN+rVV10 converged them, and any other method is a single point on those. Energies have no zero-point terms. The fastest of the searched reactions is taken for each member, by transition-state theory at 250 °C and 10 Pa, so its sort can change along the series. No rate can exceed the gas's collisions with a site. A star marks what is bound to the surface, and an amorphous face is one small patch, whose sites may not be typical. A product can fall back until its by-product leaves, or until a further step uses it up, which is assumed to take a second. An H atom that splits off an arriving molecule on a metal is assumed not to return. This method's transition states missed our check against measurements: r²SCAN+rVV10 put 18 of 19, mostly of small molecules on silicon and metals, lower against the gas than experiments do, and was off by 0.38 eV on average (76% of their mean size, or 3.7 decades in a rate at 250 °C), and rev-vdW-DF2 by 0.30 eV (59%). A second check judged r²SCAN+rVV10's mean errors by pass marks that we fixed beforehand. Its measurements are mostly of small molecules, and its desorptions mostly of weakly bound ones, near 200 K. The 55 free-energy barriers to desorption from metals were 22% off, mostly too high, which passes, but is no better than guessing one value for all (rev-vdW-DF2 was 30% off, mostly too low, and misses). Without Au and Ag r²SCAN+rVV10's error is 32%, which would miss. The 31 on bare oxides and graphite were 18% off, which passes (rev-vdW-DF2 was 29% off, and misses). The 20 prefactors of desorption were 1.5 decades off, mostly too high, which only just passes, but is no better than guessing one value for all. The 16 free-energy barriers to a first reaction on metals were 26% off, mostly too low, which misses (rev-vdW-DF2 was 26% off, mostly too low, and misses). The 14 free-energy barriers to a layer's decomposition on metals were 51% off, mostly too high, which misses, and is no better than guessing one value for all (rev-vdW-DF2 was 50% off, and misses). The worst was four times too high, in a perfect layer that left its fragments no free site, and 3 more layers gave no value. The 10 chances that a precursor reacts at a collision were 4.2 decades off, too high in 8, which misses, and is no better than guessing one value for all (rev-vdW-DF2 was 4.0 decades off, too high in 8, and misses). About half of those references are our estimates from the dose that saturates a face, whereas the calculation is for its best site. The 12 chances that H₂ or CH₄ reacts at a collision with a metal were 1.6 decades off, too high in 12, which passes (rev-vdW-DF2 was 1.0 decades off, too high in 10, and passes). The 43 full layers' densities were 27% off, which misses. On metals the outcome was right for 42 of 43 molecules that react on heating, and 18 of 27 that leave whole, which misses. Another 5 of its slowest cases hadn't ended. No rate was checked for a precursor of Mo, Ru or Hf, on a native oxide, or for any precursor on a layer. These are calculated steps on ideal slabs, and no forecast of whether or where a film grows, even where the methods agree. A rule that we built on such steps called 22 of 50 published cases of selective deposition rightly (44%), where always saying “no selectivity” gets 25."], "members": [{"member": "amorphous Al₂O₃ with 7.2 OH per nm²", "note": "C₄H₄N* + H₂ → pyrrole + H*. A stretch of its way has no located saddle, and a higher one may lie there. ", "r²SCAN+rVV10": 1.59, "rev-vdW-DF2": 1.67, "optB88-vdW": 1.72, "HSE06-D3(BJ)": 1.56, "ωB97M-V": 1.69}, {"member": "bare Cu(111)", "note": "C₄H₄N* + H₂ → pyrrole + H*. Its cell is the wider one. The layer is crowded, in that its weakest molecule gains 0.3 eV less than a lone one in r²SCAN+rVV10. Any one molecule's loss can relieve that, so a fast loss may only thin the layer.", "r²SCAN+rVV10": 0.73, "rev-vdW-DF2": 0.81, "optB88-vdW": 0.86}, {"member": "bare TiN(100)", "note": "C₄H₄N* + H₂ → pyrrole + H*. In r²SCAN+rVV10 its products lie 0.31 eV above that top, which can matter more to its rate. Its cell is the wider one. The face has rearranged under the bound molecule, in that 1 of its Ti–C bonds parted. The binding includes that, and no barrier to it was searched for.", "r²SCAN+rVV10": 0.74, "rev-vdW-DF2": 0.79, "optB88-vdW": 0.79}, {"member": "bare W(110)", "note": "C₄H₄N* + H₂ → pyrrole + H*. Its saddle is very loose, or another motion's. Its cell is the wider one. The layer is crowded, in that its weakest molecule gains 1.8 eV less than a lone one in r²SCAN+rVV10. Any one molecule's loss can relieve that, so a fast loss may only thin the layer.", "r²SCAN+rVV10": 0.78, "rev-vdW-DF2": 0.86, "optB88-vdW": 0.99}], "agreement": {"margin": 0.03, "all methods": {"on_each_member's_sign": {"agree": 4, "disagree": 0}, "on_each_pair's_order": {"agree": 5, "disagree": 0, "too_close_to_tell": 1}}, "rev-vdW-DF2 against r²SCAN+rVV10": {"on_each_member's_sign": {"agree": 4, "disagree": 0}, "on_each_pair's_order": {"agree": 5, "disagree": 0, "too_close_to_tell": 1}, "mean_difference": 0.0725, "mean_absolute_difference_as_percent_of_the_mean_size": 7.6, "mean_absolute_difference_in_changes_between_members_as_percent_of_their_mean_size": 3.4}, "optB88-vdW against r²SCAN+rVV10": {"on_each_member's_sign": {"agree": 4, "disagree": 0}, "on_each_pair's_order": {"agree": 5, "disagree": 0, "too_close_to_tell": 1}, "mean_difference": 0.13, "mean_absolute_difference_as_percent_of_the_mean_size": 13.5, "mean_absolute_difference_in_changes_between_members_as_percent_of_their_mean_size": 18.3}}}, {"quantity": "the fastest reaction's barrier from the bound molecule, in eV", "methods_and_checks": ["Each member is the first loss from one small, full layer, of a molecule from its better-held half (or of the nearest pairs, for a disulfide). A molecule's going back as it came is left out of the losses by heat. Which sorts were searched depends on what lies near those molecules, such as a proton of the face's, so a difference between members may be their packings' doing. A lower path, or another reaction altogether, may exist. Plane-wave PAW DFT on slabs in the DFT code. Learned potentials proposed the structures, r²SCAN+rVV10 converged them, and any other method is a single point on those. Energies have no zero-point terms. The fastest of the searched reactions is taken for each member, by transition-state theory at 250 °C and 10 Pa, so its sort can change along the series. No rate can exceed the gas's collisions with a site. A star marks what is bound to the surface, and an amorphous face is one small patch, whose sites may not be typical. A product can fall back until its by-product leaves, or until a further step uses it up, which is assumed to take a second. An H atom that splits off an arriving molecule on a metal is assumed not to return. This method's transition states missed our check against measurements: r²SCAN+rVV10 put 18 of 19, mostly of small molecules on silicon and metals, lower against the gas than experiments do, and was off by 0.38 eV on average (76% of their mean size, or 3.7 decades in a rate at 250 °C), and rev-vdW-DF2 by 0.30 eV (59%). A second check judged r²SCAN+rVV10's mean errors by pass marks that we fixed beforehand. Its measurements are mostly of small molecules, and its desorptions mostly of weakly bound ones, near 200 K. The 55 free-energy barriers to desorption from metals were 22% off, mostly too high, which passes, but is no better than guessing one value for all (rev-vdW-DF2 was 30% off, mostly too low, and misses). Without Au and Ag r²SCAN+rVV10's error is 32%, which would miss. The 31 on bare oxides and graphite were 18% off, which passes (rev-vdW-DF2 was 29% off, and misses). The 20 prefactors of desorption were 1.5 decades off, mostly too high, which only just passes, but is no better than guessing one value for all. The 16 free-energy barriers to a first reaction on metals were 26% off, mostly too low, which misses (rev-vdW-DF2 was 26% off, mostly too low, and misses). The 14 free-energy barriers to a layer's decomposition on metals were 51% off, mostly too high, which misses, and is no better than guessing one value for all (rev-vdW-DF2 was 50% off, and misses). The worst was four times too high, in a perfect layer that left its fragments no free site, and 3 more layers gave no value. The 10 chances that a precursor reacts at a collision were 4.2 decades off, too high in 8, which misses, and is no better than guessing one value for all (rev-vdW-DF2 was 4.0 decades off, too high in 8, and misses). About half of those references are our estimates from the dose that saturates a face, whereas the calculation is for its best site. The 12 chances that H₂ or CH₄ reacts at a collision with a metal were 1.6 decades off, too high in 12, which passes (rev-vdW-DF2 was 1.0 decades off, too high in 10, and passes). The 43 full layers' densities were 27% off, which misses. On metals the outcome was right for 42 of 43 molecules that react on heating, and 18 of 27 that leave whole, which misses. Another 5 of its slowest cases hadn't ended. No rate was checked for a precursor of Mo, Ru or Hf, on a native oxide, or for any precursor on a layer. These are calculated steps on ideal slabs, and no forecast of whether or where a film grows, even where the methods agree. A rule that we built on such steps called 22 of 50 published cases of selective deposition rightly (44%), where always saying “no selectivity” gets 25."], "members": [{"member": "amorphous Al₂O₃ with 7.2 OH per nm²", "note": "C₄H₄N* + H₂ → pyrrole + H*. A stretch of its way has no located saddle, and a higher one may lie there. ", "r²SCAN+rVV10": 1.71, "rev-vdW-DF2": 1.77, "optB88-vdW": 1.85, "HSE06-D3(BJ)": 1.68, "ωB97M-V": 1.83}, {"member": "bare Cu(111)", "note": "C₄H₄N* + H₂ → pyrrole + H*. Its cell is the wider one. The layer is crowded, in that its weakest molecule gains 0.3 eV less than a lone one in r²SCAN+rVV10. Any one molecule's loss can relieve that, so a fast loss may only thin the layer.", "r²SCAN+rVV10": 0.79, "rev-vdW-DF2": 0.88, "optB88-vdW": 0.96}, {"member": "bare TiN(100)", "note": "C₄H₄N* + H₂ → pyrrole + H*. In r²SCAN+rVV10 its products lie 0.31 eV above that top, which can matter more to its rate. Its cell is the wider one. The face has rearranged under the bound molecule, in that 1 of its Ti–C bonds parted. The binding includes that, and no barrier to it was searched for.", "r²SCAN+rVV10": 0.89, "rev-vdW-DF2": 0.89, "optB88-vdW": 0.91}, {"member": "bare W(110)", "note": "C₄H₄N* + H₂ → pyrrole + H*. Its saddle is very loose, or another motion's. Its cell is the wider one. The layer is crowded, in that its weakest molecule gains 1.8 eV less than a lone one in r²SCAN+rVV10. Any one molecule's loss can relieve that, so a fast loss may only thin the layer.", "r²SCAN+rVV10": 1.04, "rev-vdW-DF2": 1.0, "optB88-vdW": 1.05}], "agreement": {"margin": 0.03, "all methods": {"on_each_member's_sign": {"agree": 4, "disagree": 0}, "on_each_pair's_order": {"agree": 5, "disagree": 1}}, "rev-vdW-DF2 against r²SCAN+rVV10": {"on_each_member's_sign": {"agree": 4, "disagree": 0}, "on_each_pair's_order": {"agree": 5, "disagree": 0, "too_close_to_tell": 1}, "mean_difference": 0.0275, "mean_absolute_difference_as_percent_of_the_mean_size": 4.3, "mean_absolute_difference_in_changes_between_members_as_percent_of_their_mean_size": 15.5}, "optB88-vdW against r²SCAN+rVV10": {"on_each_member's_sign": {"agree": 4, "disagree": 0}, "on_each_pair's_order": {"agree": 5, "disagree": 1}, "mean_difference": 0.085, "mean_absolute_difference_as_percent_of_the_mean_size": 7.7, "mean_absolute_difference_in_changes_between_members_as_percent_of_their_mean_size": 20.6}}}, {"quantity": "the fastest reaction's effective free-energy barrier G at 250 °C and 10 Pa, in eV, such that its rate for a site is (kT/h) exp(−G/kT)", "methods_and_checks": ["Each member is the first loss from one small, full layer, of a molecule from its better-held half (or of the nearest pairs, for a disulfide). A molecule's going back as it came is left out of the losses by heat. Which sorts were searched depends on what lies near those molecules, such as a proton of the face's, so a difference between members may be their packings' doing. A lower path, or another reaction altogether, may exist. Plane-wave PAW DFT on slabs in the DFT code. Learned potentials proposed the structures, r²SCAN+rVV10 converged them, and any other method is a single point on those. Energies have no zero-point terms. The fastest of the searched reactions is taken for each member, by transition-state theory at 250 °C and 10 Pa, so its sort can change along the series. No rate can exceed the gas's collisions with a site. A star marks what is bound to the surface, and an amorphous face is one small patch, whose sites may not be typical. A product can fall back until its by-product leaves, or until a further step uses it up, which is assumed to take a second. An H atom that splits off an arriving molecule on a metal is assumed not to return. This method's transition states missed our check against measurements: r²SCAN+rVV10 put 18 of 19, mostly of small molecules on silicon and metals, lower against the gas than experiments do, and was off by 0.38 eV on average (76% of their mean size, or 3.7 decades in a rate at 250 °C), and rev-vdW-DF2 by 0.30 eV (59%). A second check judged r²SCAN+rVV10's mean errors by pass marks that we fixed beforehand. Its measurements are mostly of small molecules, and its desorptions mostly of weakly bound ones, near 200 K. The 55 free-energy barriers to desorption from metals were 22% off, mostly too high, which passes, but is no better than guessing one value for all (rev-vdW-DF2 was 30% off, mostly too low, and misses). Without Au and Ag r²SCAN+rVV10's error is 32%, which would miss. The 31 on bare oxides and graphite were 18% off, which passes (rev-vdW-DF2 was 29% off, and misses). The 20 prefactors of desorption were 1.5 decades off, mostly too high, which only just passes, but is no better than guessing one value for all. The 16 free-energy barriers to a first reaction on metals were 26% off, mostly too low, which misses (rev-vdW-DF2 was 26% off, mostly too low, and misses). The 14 free-energy barriers to a layer's decomposition on metals were 51% off, mostly too high, which misses, and is no better than guessing one value for all (rev-vdW-DF2 was 50% off, and misses). The worst was four times too high, in a perfect layer that left its fragments no free site, and 3 more layers gave no value. The 10 chances that a precursor reacts at a collision were 4.2 decades off, too high in 8, which misses, and is no better than guessing one value for all (rev-vdW-DF2 was 4.0 decades off, too high in 8, and misses). About half of those references are our estimates from the dose that saturates a face, whereas the calculation is for its best site. The 12 chances that H₂ or CH₄ reacts at a collision with a metal were 1.6 decades off, too high in 12, which passes (rev-vdW-DF2 was 1.0 decades off, too high in 10, and passes). The 43 full layers' densities were 27% off, which misses. On metals the outcome was right for 42 of 43 molecules that react on heating, and 18 of 27 that leave whole, which misses. Another 5 of its slowest cases hadn't ended. No rate was checked for a precursor of Mo, Ru or Hf, on a native oxide, or for any precursor on a layer. These are calculated steps on ideal slabs, and no forecast of whether or where a film grows, even where the methods agree. A rule that we built on such steps called 22 of 50 published cases of selective deposition rightly (44%), where always saying “no selectivity” gets 25."], "members": [{"member": "amorphous Al₂O₃ with 7.2 OH per nm²", "note": "C₄H₄N* + H₂ → pyrrole + H*. A stretch of its way has no located saddle, and a higher one may lie there. In r²SCAN+rVV10 that rate is 10^-13.5 s⁻¹.", "r²SCAN+rVV10": 2.76, "rev-vdW-DF2": 2.85, "optB88-vdW": 2.89, "HSE06-D3(BJ)": 2.73, "ωB97M-V": 2.86}, {"member": "bare Cu(111)", "note": "C₄H₄N* + H₂ → pyrrole + H*. In r²SCAN+rVV10 that rate is 10^-4.4 s⁻¹. Its cell is the wider one. The layer is crowded, in that its weakest molecule gains 0.3 eV less than a lone one in r²SCAN+rVV10. Any one molecule's loss can relieve that, so a fast loss may only thin the layer.", "r²SCAN+rVV10": 1.81, "rev-vdW-DF2": 1.89, "optB88-vdW": 1.95}, {"member": "bare TiN(100)", "note": "C₄H₄N* + H₂ → pyrrole + H*. In r²SCAN+rVV10 its products lie 0.31 eV above that top, which can matter more to its rate. In r²SCAN+rVV10 that rate is 10^-5.5 s⁻¹. Its cell is the wider one. The face has rearranged under the bound molecule, in that 1 of its Ti–C bonds parted. The binding includes that, and no barrier to it was searched for.", "r²SCAN+rVV10": 1.92, "rev-vdW-DF2": 1.97, "optB88-vdW": 1.97}, {"member": "bare W(110)", "note": "C₄H₄N* + H₂ → pyrrole + H*. Its saddle is very loose, or another motion's. In r²SCAN+rVV10 that rate is 10^-4.9 s⁻¹. Its cell is the wider one. The layer is crowded, in that its weakest molecule gains 1.8 eV less than a lone one in r²SCAN+rVV10. Any one molecule's loss can relieve that, so a fast loss may only thin the layer.", "r²SCAN+rVV10": 1.86, "rev-vdW-DF2": 1.95, "optB88-vdW": 2.08}], "agreement": {"margin": 0.05, "all methods": {"on_each_member's_sign": {"agree": 4, "disagree": 0}, "on_each_pair's_order": {"agree": 3, "disagree": 1, "too_close_to_tell": 2}}, "rev-vdW-DF2 against r²SCAN+rVV10": {"on_each_member's_sign": {"agree": 4, "disagree": 0}, "on_each_pair's_order": {"agree": 4, "disagree": 0, "too_close_to_tell": 2}, "mean_difference": 0.0775, "mean_absolute_difference_as_percent_of_the_mean_size": 3.7, "mean_absolute_difference_in_changes_between_members_as_percent_of_their_mean_size": 4.5}, "optB88-vdW against r²SCAN+rVV10": {"on_each_member's_sign": {"agree": 4, "disagree": 0}, "on_each_pair's_order": {"agree": 3, "disagree": 1, "too_close_to_tell": 2}, "mean_difference": 0.135, "mean_absolute_difference_as_percent_of_the_mean_size": 6.5, "mean_absolute_difference_in_changes_between_members_as_percent_of_their_mean_size": 17.9}}}]}